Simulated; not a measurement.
{"formula": "ZrCoGa", "space_group": "P-62m", "property": "dilute substitutional solute", "of": {"solute": "Si"}, "method": {"name": "r²SCAN supercell, relaxed in a fixed cell and corrected for its strain", "program": "dft", "known_error": "In pure non-magnetic metals, plain r²SCAN missed 22 measured heats of solution by 0.13 eV on average and up to 0.5, 32 changes of volume by 0.6 Å³ and up to 3.8, with transition metals' the worst, and 18 bindings with a vacancy by 0.07 eV and up to 0.2, and all three heats at saturation were 0.3 to 0.7 eV too high; no compound was checked; no magnet was checked in this functional."}, "notes": ["One atom of Si took the place of one of Ga or Co or Zr in a ferrimagnetic supercell of 54 atoms that repeats every 9.6 Å, and the atoms were relaxed in the fixed cell. Each of five unlike sites was calculated.", "An element's sites are numbered in the order in which the structure lists them.", "The remaining notes are on the crystal's structure and ground state.", "r²SCAN puts the magnetic metals Cr, Fe and Co too low in energy beside many of their compounds, so one that has been made can seem unstable, most of all where that element is among its competing phases.", "r²SCAN can give a metal moments that are too large, or that the real one lacks, and can choose the wrong order."], "caution": "The crystal's structure or ground state is in some doubt; see the notes after the results.", "values": {"replaces": "Ga", "heat_of_solution_from_its_element_eV": -1.51, "chemical_potential_of_the_replaced_atom_for_that_heat_from_its_element_eV": -0.96, "heat_of_solution_at_saturation_eV": 0.3, "change_of_volume_Å3_per_solute_atom": -2.5}, "structure": {"cell": {"a": 7.006, "c": 3.277}, "sites": [["Zr", "3f", 0.3998, 0, 0], ["Co", "1a", 0, 0, 0], ["Co", "2d", "1/3", "2/3", 0.5], ["Ga", "3g", 0.7348, 0, 0.5]], "relaxed_in": "r²SCAN", "starting_structure": "a calculated one from the Materials Project"}, "ground_state": {"method": "r²SCAN", "program": "dft", "energy_above_hull_meV_per_atom": 5, "magnetic_order": "ferrimagnetic", "kind_of_order_is_decided_in_this_method": false}, "notes_on_the_results": {"notes": ["Its heat of solution on Ga is −1.51 eV, counted from Si (space group Fd-3m), so dissolving it gives off heat. That is for the growth of the host that favours the solute most, with a chemical potential, counted from the element at 0 K, of −0.96 eV for Ga, in equilibrium with solid ZrGa from the Materials Project, solid Co₂ZrGa from the Materials Project and solid ZrCo from the Materials Project. The heat would be −0.81 eV on Co2, −0.76 eV on Co2, −0.02 eV on Co1 and 0.99 eV on Zr, in the growth that favours each. So those differences needn't be site preferences. The Si prefers the site of Ga to that of Co2 by 0.70 eV where the host is grown poorest in Ga, and the site of Ga to that of Co2 by 0.32 eV where it is poorest in Co or Zr. At saturation the heat on Ga is 0.30 eV, with chemical potentials, counted from the elements at 0 K, of −1.43 eV for Si and −0.58 eV for Ga, in equilibrium with solid ZrGa from the Materials Project, solid Co₂ZrGa from the Materials Project and solid ZrCoSi from the Materials Project. The higher the heat at saturation, the less dissolves.", "With the Si on Ga, relaxing moves the nearest atoms: 4 Co by 0.09 Å inwards on average; 6 Zr by 0.01 Å inwards. The Si stays on the site, and as nearest neighbours has 4 Co at 2.37 to 2.55 Å and 6 Zr at 2.86 to 2.96 Å. By the cell's stress and the host's bulk modulus, each atom of Si would shrink the crystal by 2.5 Å³, or 16% of a mean atom's volume. The Si has next to no moment. It changes the crystal's net moment by +0.05 μB.", "On Co2 the Si would change the volume by +5.0 Å³, and has 3 Ga at 2.66 Å and 6 Zr at 2.78 Å. On Co2 it would change the volume by +4.8 Å³, and has 3 Ga at 2.67 Å and 6 Zr at 2.78 Å. On Co1 it would change the volume by +6.3 Å³, and has 6 Ga at 2.57 to 2.60 Å and 3 Zr at 2.82 Å. On Zr it would change the volume by −7.3 Å³, and has 5 Co at 2.53 to 2.59 Å and 6 Ga at 2.88 to 2.96 Å.", "No site between the atoms was calculated. Each cell was relaxed again after the Si had been pushed 0.3 Å off its place, so that no symmetry could hold it. That gained no more than 0.02 eV. A lower form may still have been missed. Zero-point motion and the entropy of vibrations are left out.", "The remaining notes are on the crystal's structure and ground state.", "The magnetic order is undecided, since most of the net moment is that of Co spins, alone or in chains or layers, on which the other spins' couplings largely cancel, and no order was obtained that differs only in that these alternate."]}, "run_times": {"this_property": ["Choice of a supercell: 2 s on 16 vCPUs (AMD EPYC).", "r²SCAN single point, 8 runs (spin-polarised): from 77 s (9 atoms, 1,050 k-points) to 13 min (54 atoms, 175 k-points) on 16 vCPUs (AMD EPYC), summing to 41 min.", "r²SCAN relaxation in a fixed cell, 15 runs (54 atoms, 3×3×3 k-mesh, spin-polarised): from 69 s (4 steps) to 4.0 min (6 steps) on 16 vCPUs (AMD EPYC), summing to 40 min.", "Together these used 22 vCPU-hours.", "Its runs, timed or not, include those on the perfect crystal, but not any shared ones behind its elements' energies and its competing phases."]}}